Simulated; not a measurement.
{"title": "A matched pair for the selective deposition of HfO₂: HfCp(NMe₂)₃, with no inhibitor, on Cu(111) and on methylated SiO₂", "precursor": "HfCp(NMe₂)₃ [(cyclopentadienyl)tris(dimethylamido)hafnium]", "series": ["Selective deposition: each precursor, with no inhibitor, on two surfaces. The first is bare Cu(111), and the second is amorphous SiO₂ with 4.1 Si–CH₃ per nm²", "Selective deposition: HfCp(NMe₂)₃ [(cyclopentadienyl)tris(dimethylamido)hafnium], with no inhibitor, on two surfaces. The first is bare Cu(111), and the second is each member in turn"], "method": "Plane-wave PAW DFT, on periodic slabs. Learned potentials quenched any glass and proposed the poses and paths, and r²SCAN+rVV10 refined the lowest, so it gives the structures, bond lengths and charges. The other functionals' energies are single points on those structures, with hybrids only where the slab has a gap. A lower pose or path may exist, and only a few sorts of first reaction were searched.", "known_errors": "Such calculations failed our test of whether they predict a measured selectivity. A kinetic rule, which we fixed beforehand, turned their energies into a call of growth on one surface, on the other, or with no selectivity. It was right for 22 of 50 published cases (44%), where always saying “no selectivity” is right for 25. Of the 25 selective cases it got 6 and had 3 backwards, and it called 9 of the other 25 selective. Where all the functionals agreed it was right for 19 of 38. On 24 further cases it got 11, as does that same guess. This tests the slabs, the energies and that rule together, and says nothing of any one energy's accuracy. The simpler comparisons of rates that are given here weren't tested themselves, and neither they nor the methods' agreement should be read as a forecast of whether or where a film grows. Each surface is one small, ideal patch, which is taken to stay as it is. A rate is that of the most reactive site that was found, however scarce, so a face with few such sites can seem as reactive as one with many. Steps, grain boundaries, dirt, later reactions, the precursor's decomposition in the gas and the growth of nuclei are left out, so a ratio of first steps' rates isn't a film's selectivity. This method's transition states missed our check against measurements: r²SCAN+rVV10 put 18 of 19, mostly of small molecules on silicon and metals, lower against the gas than experiments do, and was off by 0.38 eV on average (76% of their mean size, or 3.7 decades in a rate at 250 °C), and rev-vdW-DF2 by 0.30 eV (59%). A second check judged r²SCAN+rVV10's mean errors by pass marks that we fixed beforehand. Its measurements are mostly of small molecules, and its desorptions mostly of weakly bound ones, near 200 K. The 55 free-energy barriers to desorption from metals were 22% off, mostly too high, which passes, but is no better than guessing one value for all (rev-vdW-DF2 was 30% off, mostly too low, and misses). Without Au and Ag r²SCAN+rVV10's error is 32%, which would miss. The 31 on bare oxides and graphite were 18% off, which passes (rev-vdW-DF2 was 29% off, and misses). The 20 prefactors of desorption were 1.5 decades off, mostly too high, which only just passes, but is no better than guessing one value for all. The 16 free-energy barriers to a first reaction on metals were 26% off, mostly too low, which misses (rev-vdW-DF2 was 26% off, mostly too low, and misses). The 14 free-energy barriers to a layer's decomposition on metals were 51% off, mostly too high, which misses, and is no better than guessing one value for all (rev-vdW-DF2 was 50% off, and misses). The worst was four times too high, in a perfect layer that left its fragments no free site, and 3 more layers gave no value. The 10 chances that a precursor reacts at a collision were 4.2 decades off, too high in 8, which misses, and is no better than guessing one value for all (rev-vdW-DF2 was 4.0 decades off, too high in 8, and misses). About half of those references are our estimates from the dose that saturates a face, whereas the calculation is for its best site. The 12 chances that H₂ or CH₄ reacts at a collision with a metal were 1.6 decades off, too high in 12, which passes (rev-vdW-DF2 was 1.0 decades off, too high in 10, and passes). The 43 full layers' densities were 27% off, which misses. On metals the outcome was right for 42 of 43 molecules that react on heating, and 18 of 27 that leave whole, which misses. Another 5 of its slowest cases hadn't ended. No rate was checked for a precursor of Mo, Ru or Hf, on a native oxide, or for any precursor on a layer. The methylated SiO₂ slab may not be in its lowest form. ", "definitions": "Energies are electronic ones, in eV, with no zero-point term. A binding energy, a top and a reaction energy count from the surface and the molecule apart, and are negative where they lie lower. A reaction's top is its highest saddle, or what stands in for one, and its products may lie higher still. Its barrier is that top above the whole molecule's bound state, as it's given. No barrier was searched between that state and the gas or a path's start, so the desorption barrier is taken as the binding's size. A reaction's values are those of the site where its path was followed, and its product may lie lower at another. A table of the fastest reaction's rates takes each method's own fastest at each temperature. A star marks what is bound to the surface, and ·H a molecule or ligand that has taken up a hydrogen.", "rates": {"about": "Rates are by transition-state theory, from each named method's energies on r²SCAN+rVV10's structures, with a value for each temperature. The spread is the range of the methods' logarithms. rev-vdW-DF2 and optB88-vdW are close kin, so their agreement shows little. Gases are ideal, with their translation, rigid rotation, symmetry number and spin. Calculated vibrations are r²SCAN+rVV10's harmonic ones, of the whole molecule and of the surface's light atoms that it engages. A small imaginary one counts as real, and any under 50 cm⁻¹ is raised to that. Estimated vibrations come from a rule of ours, which turns a gas's rigid motions into soft vibrations and is fitted to calculated ones, so their prefactors are only typical ones. On 919 calculated states, most of them outside that fit, it misses the free energy's thermal part by 12% on average (about 13-fold in a rate at 280 °C), and by far more with bulky ligands, so it's shifted to match a like calculated state where there is one. Every site is taken to cover 0.2 nm², to match the calculated one, to ignore its neighbours and to trap each molecule that strikes it while it's empty. Desorption follows from that by detailed balance. “At once” marks a constant over kT/h, about 10¹³ s⁻¹, where this theory fails and no spread is given. A reaction's rate is how fast an unreacted site is converted for good, if that were its only reaction. A product can fall back until its by-product leaves, or until a further step uses it up, which is assumed to take a second. Only the time that a site spends unreacted is counted, so a rate can exceed that step's. An H atom that splits off an arriving molecule on a metal is assumed not to return. The rate includes the wait for a molecule, so it can't exceed the collisions, and methods that all reach that limit may still differ on the barrier. Tunnelling, other conformers and a weakly bound molecule's free gliding are left out, so the spread isn't the whole error. These are single steps on an ideal face, and not rates of growth.", "celsius": [150, 250, 350], "pressures_Pa": {"precursor": 10}}, "surfaces": {"Cu(111)": {"is": "bare Cu(111)", "work_function_eV": {"r²SCAN+rVV10": 4.93}}, "methylated SiO₂": {"is": "amorphous SiO₂ with 4.1 Si–CH₃ per nm²", "note": "This is one patch of 1.5 nm² of one glass, whose sites differ from each other and from other patches'. It has strained small rings, and hollows about 5 Å deep. Its CH₃ are crowded, so taking one off can also release strain.", "slab's_band_edges_from_the_vacuum_eV": {"r²SCAN+rVV10": {"highest_filled": -7.25, "lowest_empty": -1.11}, "HSE06-D3(BJ)": {"highest_filled": -7.93, "lowest_empty": -0.94}}}}, "precursor_on_the_clean_surfaces": {"Cu(111)": {"cell": "0.88 nm², 64 atoms before the gas, 4×4 k-points and 510 eV", "doubts": ["Some of these results are doubtful; see the notes after them."], "whole_molecule": {"held_by": "3 bonds between its N and the face's Cu and 3 bonds between its Hf and the face's Cu", "shortest_distances_Å": {"its N to the face's Cu": 2.24, "its Hf to the face's Cu": 3.09}, "its_most_stretched_bond": "Hf–N, by 4%", "bader_charge_of_the_bound_molecule_e": 0.0, "binding_energy_eV": {"r²SCAN+rVV10": -1.37, "rev-vdW-DF2": -0.8, "optB88-vdW": -1.01, "spread": "0.57 eV (42%)"}, "vibrations": "calculated", "desorption": {"log10_rate_constant_per_second": {"r²SCAN+rVV10": [5.9, 8.9, 10.8], "rev-vdW-DF2": [12.6, "at once", "at once"], "optB88-vdW": [10.1, 12.3, "at once"], "spread": [6.7, null, null]}}}, "fastest_reaction_by_r²SCAN+rVV10_at_250_C": {"equation": "HfCp(NMe₂)₃ → C₁₁H₂₂HfN₃* + H*, by C–H scission", "doubts": ["Some of these results are doubtful; see the notes after them."], "sort": "scission of one of its C–H bonds", "lengths_at_its_top_Å": {"C–H, parting": 1.83}, "bader_charge_of_the_gas's_atoms_at_its_end_e": 0.03, "barrier_eV": {"r²SCAN+rVV10": 0.72, "rev-vdW-DF2": 0.46, "optB88-vdW": 0.47, "spread": "0.26 eV (36%)"}, "top_eV": {"r²SCAN+rVV10": -0.64, "rev-vdW-DF2": -0.34, "optB88-vdW": -0.53, "spread": "0.30 eV (47%)"}, "reaction_energy_eV": {"r²SCAN+rVV10": -0.87, "rev-vdW-DF2": -0.5, "optB88-vdW": -0.7, "spread": "0.37 eV (43%)"}, "vibrations": "calculated", "notes_on_the_results": {"doubts": ["By r²SCAN+rVV10 at 250 °C its H could return within a second, so its rate holds only if that H is carried off."]}}, "log10_rate_of_the_fastest_reaction_per_site_per_second": {"r²SCAN+rVV10": [4.1, 3.9, 3.3], "rev-vdW-DF2": [2.5, 1.6, 0.9], "optB88-vdW": [4.0, 3.3, 2.5], "spread": [1.6, 2.3, 2.4]}, "other_reactions": [{"equation": "HfCp(NMe₂)₃ → Hf(C₅H₅)(NMe₂)₂* + NMe₂*", "doubts": ["Some of these results are doubtful; see the notes after them."], "r²SCAN+rVV10": {"top_eV": -0.77, "reaction_energy_eV": -1.3}, "notes_on_the_results": {"doubts": ["At 250 °C its product mostly falls back.", "On its path the molecule comes near its periodic image, so the values include that contact."]}}, {"equation": "HfCp(NMe₂)₃ → Hf(NMe₂)₃* + C₅H₅*", "doubts": ["Some of these results are doubtful; see the notes after them."], "r²SCAN+rVV10": {"top_eV": -0.23, "reaction_energy_eV": -1.75}, "notes_on_the_results": {"doubts": ["Another proposed path, which might be lower, came to nothing in DFT.", "On its path the molecule comes near its periodic image, so the values include that contact.", "Its reaction energy is that of a lower form of the product, to which no way was calculated."]}}], "notes_on_the_results": {"doubts": ["The bound molecule comes within 2.3 Å of its periodic image, so its energy includes that contact."]}}, "methylated SiO₂": {"cell": "1.45 nm², 113 atoms before the gas, 1×1 k-points and 540 eV", "whole_molecule": {"held_by": "no bond or hydrogen bond, going by distances", "shortest_distances_Å": {"its Hf to the face's H": 3.32}, "bader_charge_of_the_bound_molecule_e": 0.02, "binding_energy_eV": {"r²SCAN+rVV10": -0.76, "rev-vdW-DF2": -0.7, "optB88-vdW": -1.05, "HSE06-D3(BJ)": -0.9, "ωB97M-V": -0.85, "spread": "0.35 eV (46%)"}, "vibrations": "calculated", "desorption": {"log10_rate_constant_per_second": {"r²SCAN+rVV10": [10.9, 12.4, "at once"], "rev-vdW-DF2": [11.6, 13.0, "at once"], "optB88-vdW": [7.5, 9.6, 11.1], "HSE06-D3(BJ)": [9.3, 11.1, 12.3], "ωB97M-V": [9.9, 11.6, 12.7], "spread": [4.1, 3.4, null]}}}, "fastest_reaction_by_r²SCAN+rVV10_at_250_C": {"equation": "HfCp(NMe₂)₃ → Hf(C₅H₅)(NMe₂)₂* + NMe₂*, opening one of the face's Si–O bonds", "doubts": ["Some of these results are doubtful; see the notes after them."], "sort": "scission of its Hf–NMe₂ bond", "lengths_at_its_top_Å": {"Hf–N, parting": 2.57, "O–Si, parting": 2.4, "Hf–O, forming": 2.08, "N–Si, forming": 1.82}, "bader_charge_of_the_gas's_atoms_at_its_end_e": -0.07, "barrier_eV": {"r²SCAN+rVV10": 1.09, "rev-vdW-DF2": 1.15, "optB88-vdW": 1.13, "HSE06-D3(BJ)": 1.16, "ωB97M-V": 0.93, "spread": "0.23 eV (21%)"}, "top_eV": {"r²SCAN+rVV10": 0.32, "rev-vdW-DF2": 0.45, "optB88-vdW": 0.08, "HSE06-D3(BJ)": 0.26, "ωB97M-V": 0.08, "spread": "0.37 eV (116%)"}, "reaction_energy_eV": {"r²SCAN+rVV10": -0.39, "rev-vdW-DF2": -0.21, "optB88-vdW": -0.68, "HSE06-D3(BJ)": -0.51, "ωB97M-V": -0.64, "spread": "0.47 eV (121%)"}, "vibrations": "calculated and estimated", "notes_on_the_results": {"doubts": ["By r²SCAN+rVV10 at 250 °C its product mostly falls back, so its rate rests on the assumed further step, and would be higher if that is quicker.", "Its top has no imaginary vibration among the atoms that were moved, so it's very flat, or needs more of the face to move."]}}, "log10_rate_of_the_fastest_reaction_per_site_per_second": {"r²SCAN+rVV10": [-12.6, -13.3, -13.7], "rev-vdW-DF2": [-14.7, -15.0, -15.1], "optB88-vdW": [-9.2, -10.5, -11.3], "HSE06-D3(BJ)": [-11.1, -12.1, -12.7], "ωB97M-V": [-9.6, -10.8, -11.6], "spread": [5.5, 4.5, 3.8]}}}, "comparison": {"about": "These are calculated steps on ideal slabs, and no forecast of whether or where a film grows, even where the methods agree. A rule that we built on such steps called 22 of 50 published cases of selective deposition rightly (44%), where always saying “no selectivity” gets 25. What follows comes from the same states as the rates above. The precursor's uptake is how often an empty site gains it for at least a second. Where the bound molecule stays that long, every collision is assumed to count, less any that a calculated saddle before that state turns back. Otherwise it's the collisions times the chance of its likeliest reaction that leaves its central atom there. It has a range where a product can fall back or carry that atom off, or where the whole molecule, if it ignored its neighbours, would fill most sites but leaves within a second, as the further step that uses that state up takes a second or no time. Where r²SCAN+rVV10 has a by-product leave within that second, its calculated exit is the further step, and gives no range.", "log10_of_the_precursor's_uptake_on_Cu(111)_over_that_on_methylated SiO₂": {"r²SCAN+rVV10": ["12.7 to 16.8", "11.4 to 17.2", "10.0 to 17.0"], "rev-vdW-DF2": ["12.5 to 17.3", "10.2 to 16.5", "8.6 to 16.0"], "optB88-vdW": ["9.7 to 13.2", "8.4 to 13.8", "7.2 to 13.8"], "spread": [4.1, 3.4, 3.2]}, "at_250_C": "By r²SCAN+rVV10, on Cu(111) the precursor is taken up by reacting (HfCp(NMe₂)₃ → C₁₁H₂₂HfN₃* + H*, by C–H scission), at about 10^4 s⁻¹. On Cu(111) that holds only if the H that it loses doesn't return, which is unlikely unless it reacts further, as the step is uphill in free energy even with that H gone as H₂. On methylated SiO₂ the precursor is taken up by reacting (HfCp(NMe₂)₃ → Hf(C₅H₅)(NMe₂)₂* + NMe₂*, opening one of the face's Si–O bonds), at under 10^-10 s⁻¹, or at about 10^-7 s⁻¹ if that product, which can fall back, is used up at once. Its calculated uptake is at least tenfold faster on Cu(111) by all 3 methods."}, "run_times": {"about": "Measured hours of all the calculations that this pair draws on, most of which other records share. A card is a GPU.", "programs": ["dft", "dft", "PET-MAD-S 1.6.0", "dft-python", "simple-dftd3 1.7"], "r²SCAN+rVV10": {"core_hours": 969.24}, "rev-vdW-DF2": {"core_hours": 45.36}, "optB88-vdW": {"core_hours": 41.39}, "HSE06-D3(BJ)": {"core_hours": 6.98}, "ωB97M-V": {"core_hours": 20.39, "card_hours": 0.01}, "searches, and other runs": {"core_hours": 233.69, "card_hours": 0.07}}}